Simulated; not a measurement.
{"formula": "SrCa3Pt", "space_group": "C2", "property": "orbital make-up of the electronic states", "method": {"name": "r²SCAN, with Löwdin's projections of the states", "program": "our DFT code", "known_error": "In our tests on 61 crystals, our DFT code and VASP agreed within 0.05 eV on a centre and 1 point on a share nine times in ten, but another choice of orbitals often changes a share by 10 to 60% of itself, and typically moves a centre by 0.1 eV, or by 0.3 for an early metal's d and 0.7 for a metal's p."}, "notes": ["Our DFT code projects the states on free atoms' orbitals, made orthogonal by Löwdin's method, and our own script averages over energy, so counts and shares are approximate.", "A shell's centre is the mean energy of the middle 80% of its filled states, over all its element's atoms, and its marks are the means around their 10% and 90% points. Its count includes its share of the bonds, so a formally empty shell has one too.", "Energies are from the Fermi level, and states are counted down to −12 eV. A shell may have gaps between its marks, so its centre is a mean and needn't be a level. Weight in a distant band can pull a mark far out, and the centre too.", "Densities of states are of both spins, and are converged to about 5%, except beside narrow peaks and in dips. Those at the Fermi level are averaged over about 0.1 eV, so beside a steep edge they take in its tail.", "The rest of the states lies in shells that aren't named, such as most elements' outer s, or in no orbital, as between the atoms. Most metals' empty p shells aren't projected on, so their neighbours' counts and shares take in part of that weight.", "The empty d shells of Sr and Ca are projected on for the shares, and not for the counts.", "The d shells of Sr and Ca are wide enough to take in part of the neighbours' states, so their weight at the Fermi level can be too high.", "These states are calculated without spin–orbit coupling, which would split Pt 5d."], "structure": {"cell": {"a": 8.437, "b": 13.146, "c": 7.801, "beta": 122.36}, "sites": [["Sr", "4c", 0.0717, 0, 0.2969], ["Ca", "4c", 0.0674, 0.4433, 0.7934], ["Ca", "4c", 0.2206, 0.6989, 0.3091], ["Ca", "4c", 0.2241, 0.745, 0.8121], ["Pt", "2a", 0, 0.8398, 0], ["Pt", "2b", 0, 0.5984, 0.5]], "relaxed_in": "r²SCAN", "starting_structure": "a calculated one from the Alexandria database"}, "values": {"filled_shells": {"Pt 5d": {"electrons_per_atom": 9.6, "centre_eV": -3.24, "lower_mark_eV": -3.4, "upper_mark_eV": -3.1}}, "states_at_the_fermi_level_per_eV_per_atom": 0.56, "mean_states_per_eV_per_atom_in_ranges_from_the_fermi_level": {"−1.5 to 0 eV": 0.54, "−0.3 to 0 eV": 0.6, "0 to 0.3 eV": 0.8, "0 to 1.5 eV": 1.09}, "shares_at_the_fermi_level_percent": {"Ca 3d": 41, "Sr 4d": 21, "Pt 5d": 2, "the rest": 35}, "states_at_the_fermi_level_per_eV_per_atom_of_its_element": {"Sr 4d": 0.59, "Ca 3d": 0.38, "Pt 5d": 0.064}}, "ground_state": {"method": "r²SCAN", "program": "our DFT code", "energy_above_hull_meV_per_atom": 41, "magnetic_order": "none"}, "notes_on_the_results": {"notes": ["Within 1.5 eV of the Fermi level the density of states, per eV and atom and averaged over about 0.1 eV, is highest (1.52) at +0.75 eV. Within 1.5 eV of the Fermi level it is lowest (0.31) at the lower end of that range.", "The remaining notes are on the crystal's structure and ground state.", "Another structure of this formula, one from OQMD in space group Cmmm, lies 8 meV per atom below the crystal."]}, "run_times": {"this_property": ["Our DFT code, r²SCAN single point with density of states, 2 runs (10 atoms, 6×6×6 k-mesh, 1,210-point k-mesh for the density of states): 2.9 to 3.8 min each on 16 vCPUs (Intel Xeon).", "Of these, the runs added for the analysis of the shells (methods run: r²SCAN) used 46 vCPU-minutes.", "Of these, the runs added for the analysis of the Fermi level (methods run: r²SCAN) used 61 vCPU-minutes.", "A calculation may also rest on runs that weren't added for it."]}}